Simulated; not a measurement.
{"formula": "NaLiPaCl6", "space_group": "P-31c", "property": "band gap", "method": {"name": "HSE06, without phonons or spin–orbit coupling", "program": "dft", "known_error": "We have no test on such magnets, and in our tests on four magnetic dioxides of actinides HSE06 missed the measured gap by 0.3 eV on average."}, "notes": ["Spin–orbit coupling, which is left out, splits a partly filled f shell, and may change this gap markedly.", "The remaining notes are on the crystal's structure and ground state.", "Few compounds of Pa have been made, so a missing competing phase is likelier than usual.", "A partly filled 5f shell has several states in r²SCAN, and a calculation can end in one that is up to 0.1 eV per atom above the lowest, with another gap and another ranking of the magnetic orders.", "r²SCAN puts the filled 5f levels of protactinium too high and the empty ones too low, so the real gap may be much wider than r²SCAN's, as it was by 1.5 to 2 eV in our tests of three dioxides.", "r²SCAN+rVV10 can choose the wrong magnetic order, or give one to a crystal that really has none."], "caution": "The crystal's structure or ground state is in some doubt; see the notes after the results.", "values": {"band_gap_eV": 3.43, "gap_type": "direct", "valence_top_at": "M", "conduction_bottom_at": "M", "least_direct_gap_eV": 3.43, "band_gap_with_spin_orbit_eV": null}, "structure": {"cell": {"a": 6.614, "c": 12.173}, "sites": [["Na", "2b", 0, 0, 0], ["Li", "2c", "1/3", "2/3", 0.25], ["Pa", "2d", "2/3", "1/3", 0.25], ["Cl", "12i", 0.0098, 0.3543, 0.1289]], "relaxed_in": "r²SCAN+rVV10", "starting_structure": "a calculated one from the Alexandria database"}, "ground_state": {"method": "r²SCAN+rVV10", "program": "dft", "energy_above_hull_meV_per_atom": 0, "band_gap_eV": 1.33, "band_gap_with_spin_orbit_eV": 1.08, "magnetic_order": "ferromagnetic", "kind_of_order_is_decided_in_this_method": false}, "notes_on_the_results": {"notes": ["Both edges belong to the majority spin.", "HSE06 with spin–orbit coupling isn't set up here for magnets. The change that the coupling makes in r²SCAN+rVV10 would leave a gap of 3.19 eV, but what it does to this partly filled shell there needn't hold in HSE06.", "The remaining notes are on the crystal's structure and ground state.", "The ground state's moments on protactinium are the spins alone, without the orbital moments that spin–orbit coupling brings. The real moments on protactinium, and their order, may be quite different, or they may vanish.", "The magnetic order is undecided, since the lowest states are too close to rank with confidence."]}, "run_times": {"this_property": ["HSE06 single point with band energies (18 atoms, 32 k-points, bands at 1 k-point, spin-polarised): 2.5 min on 16 vCPUs (AMD EPYC).", "HSE06 single point with band energies (18 atoms, 32 k-points, bands at 1 k-point, spin-polarised): 1.8 min on 32 vCPUs (AMD EPYC).", "PBEsol+U single point, 2 runs (18 atoms, 12 k-points, spin-polarised): 11 to 13 s each on 4 vCPUs (AMD EPYC).", "PBEsol+U search for the lowest filling of the orbitals (18 atoms, 12 k-points, spin-polarised, light settings): 35 s on 4 vCPUs (AMD EPYC).", "Together these used 1.7 vCPU-hours."]}}